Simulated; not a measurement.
{"formula": "Sc3Ti4", "space_group": "P6_3/m", "property": "orbital make-up of the electronic states", "method": {"name": "r²SCAN, with Löwdin's projections of the states", "program": "our DFT code", "known_error": "In our tests on 61 crystals, our DFT code and VASP agreed within 0.05 eV on a centre and 1 point on a share nine times in ten, but another choice of orbitals often changes a share by 10 to 60% of itself, and typically moves a centre by 0.1 eV, or by 0.3 for an early metal's d and 0.7 for a metal's p."}, "notes": ["Our DFT code projects the states on free atoms' orbitals, made orthogonal by Löwdin's method, and our own script averages over energy, so counts and shares are approximate.", "A shell's centre is the mean energy of the middle 80% of its filled states, over all its element's atoms, and its marks are the means around their 10% and 90% points. Its count includes its share of the bonds, so a formally empty shell has one too.", "Energies are from the Fermi level, and states are counted down to −17 eV. A shell may have gaps between its marks, so its centre is a mean and needn't be a level. Weight in a distant band can pull a mark far out, and the centre too.", "Densities of states are of both spins, and are converged to about 5%, except beside narrow peaks and in dips. Those at the Fermi level are averaged over about 0.1 eV, so beside a steep edge they take in its tail.", "The rest of the states lies in shells that aren't named, such as most elements' outer s, or in no orbital, as between the atoms. Most metals' empty p shells aren't projected on, so their neighbours' counts and shares take in part of that weight.", "The d shell of Sc is wide enough to take in part of the neighbours' states, so its weight in the filled states and at the Fermi level can be too high.", "The remaining notes are on the crystal's structure and ground state.", "r²SCAN can give a metal moments that are too large, or that the real one lacks, and can choose the wrong order."], "caution": "The crystal's structure or ground state is in some doubt; see the notes after the results.", "values": {"filled_shells": {"Sc 3d": {"electrons_per_atom": 1.9, "centre_eV": -1.01, "lower_mark_eV": -2.2, "upper_mark_eV": -0.2}, "Ti 3d": {"electrons_per_atom": 2.9, "centre_eV": -0.94, "lower_mark_eV": -2.0, "upper_mark_eV": -0.2}}, "states_at_the_fermi_level_per_eV_per_atom": 0.93, "mean_states_per_eV_per_atom_in_ranges_from_the_fermi_level": {"−1.5 to 0 eV": 1.45, "−0.3 to 0 eV": 1.34, "0 to 0.3 eV": 0.72, "0 to 1.5 eV": 1.43}, "shares_at_the_fermi_level_percent": {"Ti 3d": 54, "Sc 3d": 31, "the rest": 15}, "states_at_the_fermi_level_per_eV_per_atom_of_its_element": {"Sc 3d": 0.67, "Ti 3d": 0.88}}, "structure": {"cell": {"a": 8.235, "c": 4.859}, "sites": [["Sc", "6h", 0.4603, 0.0907, 0.25], ["Ti", "2c", "1/3", "2/3", 0.25], ["Ti", "6h", 0.0458, 0.8232, 0.25]], "relaxed_in": "r²SCAN", "starting_structure": "a calculated one from the Open Quantum Materials Database"}, "ground_state": {"method": "r²SCAN", "program": "our DFT code", "energy_above_hull_meV_per_atom": 84, "magnetic_order": "antiferromagnetic"}, "notes_on_the_results": {"notes": ["Within 1.5 eV of the Fermi level the density of states, per eV and atom and averaged over about 0.1 eV, is highest (2.23) at the upper end of that range. Within 1.5 eV of the Fermi level it is lowest (0.65) at +0.25 eV.", "The remaining notes are on the crystal's structure and ground state.", "In its magnetic order, a distortion strains the crystal by up to 0.5% and shifts atoms by up to 0.02 Å, which is averaged out in the structure that is given."]}, "run_times": {"this_property": ["Our DFT code, r²SCAN single point with density of states (28 atoms, 105 k-points, 560-point k-mesh for the density of states, spin-polarised): 6.1 min on 16 vCPUs (Intel Xeon)."]}}